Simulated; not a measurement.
{"formula": "Ce3AmO8", "space_group": "R-3m", "property": "relaxed structure and formation energy", "method": {"name": "r²SCAN", "program": "dft", "known_error": "On compounds of Pa to Cm in our tests, with or without rVV10, it missed over 50 measured formation enthalpies by 0.07 to 0.08 eV per atom and 147 volumes by 2.2% on average."}, "notes": ["DFT took every step of the relaxation. No distortion of lower symmetry was looked for, except any that an order of spins or orbitals brings, so the crystal may be unstable against one.", "The values with spin–orbit coupling rest on a further run, with no atom moved and the spins started along c. All the others leave it out. With Pa to Cm we haven't tested the coupling's effect on the formation energy against measurement, and it can differ much between functionals and between programs.", "The hull is built from a list of measured and predicted phases of these elements, in the same method. Most of those were relaxed by a learned potential and then loosely by DFT, which in a few left the potential's cell as it was.", "In our tests the cohesive energies of Th to Cm missed by up to 1 eV per atom.", "The density takes Am's mass number as 243.", "The states at the Fermi level are averaged over about 0.1 eV.", "A label such as Ce1 counts that element's sites, in the structure's order.", "The formation energy is relative to fcc Ce, distorted double hcp Am (antiferromagnetic in r²SCAN, unlike the real metal) and O₂ molecules.", "Our list of phases has no other structure of this formula, so none was compared.", "Nearly all the compounds of Am from which the hull is built are copies of like elements' compounds, so a missing competing phase is likelier than usual.", "r²SCAN leaves the 4f electron of trivalent Ce at the Fermi level, which can make an insulator a metal. A partly filled 4f shell has several states in r²SCAN, and a calculation can end in one that is up to 0.1 eV per atom above the lowest.", "A partly filled 5f shell has several states in r²SCAN, and a calculation can end in one that is up to 0.1 eV per atom above the lowest, with another gap and another ranking of the magnetic orders. In our tests against measurement, r²SCAN bound trivalent americium too weakly, by about 0.8 eV for each Am atom, and tetravalent by 0.4. So it can make americium divalent where it really isn't.", "The moments on americium are the spins alone, without the orbital moment. In trivalent americium, the usual kind, the orbital moment cancels the spin, so americium may really have no moment.", "Americium has no stable isotope, so this crystal is radioactive.", "r²SCAN can give a metal moments that are too large, or that the real one lacks, and can choose the wrong order."], "caution": "Some of these results are doubtful; see the notes after them.", "values": {"formation_energy_eV_per_atom": -3.552, "energy_above_hull_meV_per_atom": 9, "cohesive_energy_eV_per_atom": 6.63, "band_gap_eV": 0.0, "states_at_fermi_level_per_eV_per_atom": 0.19, "unenhanced_sommerfeld_coefficient_mJ_per_K2_per_mol_of_atoms": 0.46, "density_g_per_cm3": 8.24, "volume_Å3_per_atom": 13.3, "magnetic_order": "ferromagnetic", "kind_of_order_is_decided_in_this_method": false, "net_moment_μB_per_formula_unit": 5.0, "formation_energy_with_spin_orbit_eV_per_atom": -3.588, "band_gap_with_spin_orbit_eV": 0.0, "states_at_fermi_level_with_spin_orbit_per_eV_per_atom": 0.19, "dimensions_of_bonding": 3, "is_polar": false, "nearest_neighbours_Å": {"Am–O": 2.33, "Ce–O": 2.34}, "neighbours": {"Ce1 and Ce2": "8 O at 2.34 to 2.40 Å [CeO₈ cube]", "Am": "8 O (6 at 2.33 and 2 at 2.36 Å) [AmO₈ cube]", "O1 and O3": "4 Ce at 2.34 to 2.37 Å", "O2": "3 Am at 2.33 Å and 1 Ce at 2.40 Å", "O4": "3 Ce at 2.34 Å and 1 Am at 2.36 Å"}, "shortest_distances_of_other_pairs_Å": {"Ce–Ce": 3.82, "Am–Am": 3.82, "Ce–Am": 3.85}, "lowest_mixture_of_other_formulas": [{"formula": "CeO2", "space_group": "Fm-3m", "share_of_atoms": 0.75, "formation_energy_eV_per_atom": -3.718, "structure_is_from": "the Materials Project"}, {"formula": "AmO2", "space_group": "Fm-3m", "share_of_atoms": 0.25, "formation_energy_eV_per_atom": -3.092}], "energy_above_that_mixture_meV_per_atom": 9}, "structure": {"cell": {"a": 3.816, "c": 37.956}, "sites": [["Ce", "3a", 0, 0, 0], ["Ce", "6c", 0, 0, 0.2499], ["Am", "3b", 0, 0, 0.5], ["O", "6c", 0, 0, 0.0625], ["O", "6c", 0, 0, 0.1867], ["O", "6c", 0, 0, 0.3124], ["O", "6c", 0, 0, 0.4378]], "relaxed_in": "r²SCAN", "before_relaxation": {"source": "a guess, made by putting other elements into another crystal's structure, with its cell estimated from like compounds, by learned potentials and a fit to DFT's volumes", "left_out_as_compressed": true, "compared_with": "the relaxed cell, which is over 3% larger"}}, "notes_on_the_results": {"notes": ["Through its 8 O, Ce1 shares edges with 12 Ce. Through its 8 O, Ce2 shares edges with 9 Ce and 3 Am. Through its 8 O, Am shares edges with 6 Ce and 6 Am.", "The relaxed crystal is itself among the listed phases, one built by analogy with a form of Ce₃UO₈.", "The magnetic order is undecided, since the lowest states are too close to rank with confidence.", "r²SCAN puts the filled 5f levels of americium too high and the empty ones too low, which can close a gap, and then makes its magnetic order unreliable. Such salts are usually insulators, so the real crystal may well have a gap."]}, "run_times": {"relaxation_and_ground_state": ["r²SCAN single point, 7 runs (spin-polarised): from 37 s (12 atoms, 100 k-points, light settings) to 1.7 min (24 atoms, 64 k-points, light settings) on 4 vCPUs (Intel Xeon), summing to 8.4 min.", "r²SCAN single point, 11 runs (spin-polarised): from 31 s (12 atoms, 675 k-points) to 4.2 min (48 atoms, 60 k-points) on 16 vCPUs (Intel Xeon), summing to 18 min.", "r²SCAN relaxation, 3 runs (spin-polarised): from 2.4 min (12 atoms, 256 k-points, 11 steps) to 16 min (48 atoms, 36 k-points, 10 steps) on 16 vCPUs (Intel Xeon), summing to 21 min.", "r²SCAN single point with band energies, 3 runs (12 atoms, 722 k-points, spin-polarised): from 43 s (bands at 160 k-points) to 55 s (bands at 54 k-points) on 16 vCPUs (Intel Xeon), summing to 2.4 min.", "r²SCAN single point with density of states (12 atoms, 128 k-points, 1,024-point k-mesh for the density of states, spin-polarised): 23 s on 16 vCPUs (Intel Xeon).", "r²SCAN+SOC single point with density of states (12 atoms, 128 k-points, 1,024-point k-mesh for the density of states): 3.4 min on 16 vCPUs (Intel Xeon).", "Together these used 13 vCPU-hours."]}}